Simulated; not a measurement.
{"formula": "ZnSe", "space_group": "P6_3mc", "property": "orbital make-up of the electronic states", "method": {"name": "r²SCAN, with Löwdin's projections of the states", "program": "our DFT code", "known_error": "In our tests on 61 crystals, our DFT code and VASP agreed within 0.05 eV on a centre and 1 point on a share nine times in ten, but another choice of orbitals often changes a share by 10 to 60% of itself, and typically moves a centre by 0.1 eV, or by 0.3 for an early metal's d and 0.7 for a metal's p."}, "notes": ["Our DFT code projects the states on free atoms' orbitals, made orthogonal by Löwdin's method, and our own script averages over energy, so counts and shares are approximate.", "A shell's centre is the mean energy of the middle 80% of its filled states, over all its element's atoms, and its marks are the means around their 10% and 90% points. Its count includes its share of the bonds, so a formally empty shell has one too.", "In our tests against measurement (in arXiv:1505.05245 and arXiv:2007.11150), r²SCAN put the d states of Zn and Cd 1.6 to 3.2 eV too high.", "Energies are from the valence-band top, and states are counted down to −17 eV. A shell may have gaps between its marks, so its centre is a mean and needn't be a level. Weight in a distant band can pull a mark far out, and the centre too.", "The shares of the highest filled and the lowest empty state are means over any states that are degenerate with them. Those within 0.3 eV can differ, since a flatter band nearby can outweigh that state.", "These states are calculated without spin–orbit coupling, which would split Se 4p.", "The remaining notes are on the crystal's structure and ground state.", "A crystal with this formula and space group has been made, but this one began from another, predicted structure, and needn't have the same arrangement of atoms.", "The gap in r²SCAN is typically 20 to 30% too narrow, by our tests."], "caution": "Some of these results are doubtful; see the notes after them.", "values": {"filled_shells": {"Zn 3d": {"electrons_per_atom": 10.0, "centre_eV": -6.41, "lower_mark_eV": -6.6, "upper_mark_eV": -5.9}, "Se 4p": {"electrons_per_atom": 5.2, "centre_eV": -2.49, "lower_mark_eV": -5.5, "upper_mark_eV": -0.8}}, "shares_within_0.3_eV_of_the_valence_band_top_percent": {"Se 4p": 91, "Zn 3d": 7, "the rest": 2}, "shares_within_0.3_eV_of_the_conduction_band_bottom_percent": {"Se 4p": 7, "the rest": 93}, "shares_of_the_highest_filled_state_percent": {"Se 4p": 91, "Zn 3d": 7, "the rest": 2}, "shares_of_the_lowest_empty_state_percent": {"the rest": 100}}, "structure": {"cell": {"a": 4.005, "c": 19.65}, "sites": [["Zn", "2a", 0, 0, 0], ["Zn", "2b", "1/3", "2/3", 0.1669], ["Zn", "2b", "1/3", "2/3", 0.8333], ["Se", "2a", 0, 0, 0.1251], ["Se", "2b", "1/3", "2/3", 0.2917], ["Se", "2b", "1/3", "2/3", 0.9581]], "relaxed_in": "r²SCAN", "starting_structure": "a calculated one from the Alexandria database"}, "ground_state": {"method": "r²SCAN", "program": "our DFT code", "energy_above_hull_meV_per_atom": 0, "magnetic_order": "none"}, "notes_on_the_results": {"notes": ["At the conduction-band bottom the band is so light that few k-points lie near it, so the shares within 0.3 eV of it may be off by 10 points.", "The rest of the states lies in shells that aren't named, such as most elements' outer s, or in no orbital, as between the atoms. At the conduction-band bottom it is so large that the named shells are a poor description. Most metals' empty p shells aren't projected on, so their neighbours' counts and shares take in part of that weight."]}, "run_times": {"this_property": ["Our DFT code, r²SCAN single point with density of states (12 atoms, 147 k-points, 768-point k-mesh for the density of states): 20 s on 16 vCPUs (AMD EPYC)."]}}